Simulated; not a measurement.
{"series": "Ions by the loss of Cl from M(GeH3)Cl2, in the gas", "what_changes": "the central atom, M", "about": "These values are gathered from the members' own records, and the series may have further members that aren't given here. A pair of members is compared in the methods that have both. The methods disagree on it if two put it in opposite orders, each by more than any stated margin, and it's otherwise too close to tell if one is within that margin. Signs are counted likewise. A percentage is null where the mean size is within the margin. Agreement between methods doesn't show that they're right.", "quantities": [{"quantity": "the threshold at 0 K of dissociative attachment, with the electron on what is lost, in eV", "methods_and_checks": ["A threshold is the least energy that an electron has to bring for the parts at rest, with no barrier or resonance calculated, and a negative one means that the step gives out energy. Single points in PySCF, in a triple-zeta basis with diffuse functions (quadruple zeta for CCSD(T)), on ωB97X-D3(BJ) structures, with a shared spin–orbit shift and, unless the value is vertical, zero-point energy. A member may never have been made. Each ion has the lowest form that any start reached. Other isomers weren't searched for, and may lie lower. Thresholds of attachment aren't checked against measurements."], "members": [{"member": "e⁻ + B(GeH3)Cl2 → B(GeH3)Cl + Cl⁻", "ωB97M-V": 1.58, "PBE0-D3(BJ)": 1.51, "r²SCAN-D4": 1.4, "B2GP-PLYP-D3(BJ)": 1.52, "CCSD(T)": 1.53}, {"member": "e⁻ + Al(GeH3)Cl2 → Al(GeH3)Cl + Cl⁻", "ωB97M-V": 1.44, "PBE0-D3(BJ)": 1.33, "r²SCAN-D4": 1.33, "B2GP-PLYP-D3(BJ)": 1.41, "CCSD(T)": 1.47}, {"member": "e⁻ + Ga(GeH3)Cl2 → Ga(GeH3)Cl + Cl⁻", "ωB97M-V": 0.64, "PBE0-D3(BJ)": 0.67, "r²SCAN-D4": 0.64, "B2GP-PLYP-D3(BJ)": 0.72, "CCSD(T)": 0.75}], "agreement": {"margin": 0.05, "all methods": {"on_each_member's_sign": {"agree": 3, "disagree": 0}, "on_each_pair's_order": {"agree": 3, "disagree": 0}}, "PBE0-D3(BJ) against ωB97M-V": {"on_each_member's_sign": {"agree": 3, "disagree": 0}, "on_each_pair's_order": {"agree": 3, "disagree": 0}, "mean_difference": -0.05, "mean_absolute_difference_as_percent_of_the_mean_size": 5.7, "mean_absolute_difference_in_changes_between_members_as_percent_of_their_mean_size": 14.9}, "r²SCAN-D4 against ωB97M-V": {"on_each_member's_sign": {"agree": 3, "disagree": 0}, "on_each_pair's_order": {"agree": 3, "disagree": 0}, "mean_difference": -0.0967, "mean_absolute_difference_as_percent_of_the_mean_size": 7.9, "mean_absolute_difference_in_changes_between_members_as_percent_of_their_mean_size": 19.1}, "B2GP-PLYP-D3(BJ) against ωB97M-V": {"on_each_member's_sign": {"agree": 3, "disagree": 0}, "on_each_pair's_order": {"agree": 3, "disagree": 0}, "mean_difference": -0.00333, "mean_absolute_difference_as_percent_of_the_mean_size": 4.6, "mean_absolute_difference_in_changes_between_members_as_percent_of_their_mean_size": 14.9}, "CCSD(T) against ωB97M-V": {"on_each_member's_sign": {"agree": 3, "disagree": 0}, "on_each_pair's_order": {"agree": 3, "disagree": 0}, "mean_difference": 0.03, "mean_absolute_difference_as_percent_of_the_mean_size": 5.2, "mean_absolute_difference_in_changes_between_members_as_percent_of_their_mean_size": 17.0}}}, {"quantity": "the threshold at 0 K of dissociative ionisation, in eV", "methods_and_checks": ["A threshold is the least energy that an electron has to bring for the parts at rest, with no barrier or resonance calculated, and a negative one means that the step gives out energy. Single points in PySCF, in a triple-zeta basis with diffuse functions (quadruple zeta for CCSD(T)), on ωB97X-D3(BJ) structures, with a shared spin–orbit shift and, unless the value is vertical, zero-point energy. A member may never have been made. Each ion has the lowest form that any start reached. Other isomers weren't searched for, and may lie lower. The check that follows covers only the members that are marked as within it. On 16 measured thresholds of dissociative ionisation (of halomethanes, three hydrides and three carbonyls), ωB97M-V is off by a mean of 0.25 eV (2.1%), which passes the limit of 3% that was set beforehand, as do its trends."], "members": [{"member": "e⁻ + B(GeH3)Cl2 → B(GeH3)Cl⁺ + Cl + 2 e⁻", "ωB97M-V": 11.85, "PBE0-D3(BJ)": 11.97, "r²SCAN-D4": 11.98, "B2GP-PLYP-D3(BJ)": 11.81, "CCSD(T)": 11.85}, {"member": "e⁻ + Al(GeH3)Cl2 → Al(GeH3)Cl⁺ + Cl + 2 e⁻", "ωB97M-V": 11.72, "PBE0-D3(BJ)": 11.73, "r²SCAN-D4": 11.85, "B2GP-PLYP-D3(BJ)": 11.67, "CCSD(T)": 11.8}, {"member": "e⁻ + Ga(GeH3)Cl2 → Ga(GeH3)Cl⁺ (rearranged) + Cl + 2 e⁻", "note": "Ga(GeH3)Cl⁺ has 1 stretched or broken Ga–Ge bond (3.63 Å) and 1 new Ge–Cl contact at a bonding distance (2.24 Å). So this value isn't comparable with an intact ion's.", "ωB97M-V": 10.45, "PBE0-D3(BJ)": 10.6, "r²SCAN-D4": 10.84, "B2GP-PLYP-D3(BJ)": 10.53, "CCSD(T)": 10.58}], "agreement": {"margin": 0.05, "all methods": {"on_each_member's_sign": {"agree": 3, "disagree": 0}, "on_each_pair's_order": {"agree": 2, "disagree": 0, "too_close_to_tell": 1}}, "PBE0-D3(BJ) against ωB97M-V": {"on_each_member's_sign": {"agree": 3, "disagree": 0}, "on_each_pair's_order": {"agree": 3, "disagree": 0}, "mean_difference": 0.0933, "mean_absolute_difference_as_percent_of_the_mean_size": 0.8, "mean_absolute_difference_in_changes_between_members_as_percent_of_their_mean_size": 10.0}, "r²SCAN-D4 against ωB97M-V": {"on_each_member's_sign": {"agree": 3, "disagree": 0}, "on_each_pair's_order": {"agree": 3, "disagree": 0}, "mean_difference": 0.217, "mean_absolute_difference_as_percent_of_the_mean_size": 1.9, "mean_absolute_difference_in_changes_between_members_as_percent_of_their_mean_size": 18.6}, "B2GP-PLYP-D3(BJ) against ωB97M-V": {"on_each_member's_sign": {"agree": 3, "disagree": 0}, "on_each_pair's_order": {"agree": 3, "disagree": 0}, "mean_difference": -0.00333, "mean_absolute_difference_as_percent_of_the_mean_size": 0.5, "mean_absolute_difference_in_changes_between_members_as_percent_of_their_mean_size": 9.3}, "CCSD(T) against ωB97M-V": {"on_each_member's_sign": {"agree": 3, "disagree": 0}, "on_each_pair's_order": {"agree": 2, "disagree": 0, "too_close_to_tell": 1}, "mean_difference": 0.07, "mean_absolute_difference_as_percent_of_the_mean_size": 0.6, "mean_absolute_difference_in_changes_between_members_as_percent_of_their_mean_size": 9.3}}}, {"quantity": "the threshold at 0 K of dissociative attachment, with the electron on what remains, in eV", "methods_and_checks": ["A threshold is the least energy that an electron has to bring for the parts at rest, with no barrier or resonance calculated, and a negative one means that the step gives out energy. Single points in PySCF, in a triple-zeta basis with diffuse functions (quadruple zeta for CCSD(T)), on ωB97X-D3(BJ) structures, with a shared spin–orbit shift and, unless the value is vertical, zero-point energy. A member may never have been made. Each ion has the lowest form that any start reached. Other isomers weren't searched for, and may lie lower. Thresholds of attachment aren't checked against measurements."], "members": [{"member": "e⁻ + B(GeH3)Cl2 → B(GeH3)Cl⁻ + Cl", "note": "The methods disagree on the spin of B(GeH3)Cl⁻: the triplet is lower in r²SCAN-D4, by up to 0.14 eV. The relaxed B(GeH3)Cl⁻ is taken as the singlet in every method.", "ωB97M-V": 4.03, "PBE0-D3(BJ)": 4.09, "r²SCAN-D4": 4.08, "B2GP-PLYP-D3(BJ)": 4.08, "CCSD(T)": 3.91}, {"member": "e⁻ + Al(GeH3)Cl2 → Al(GeH3)Cl⁻ + Cl", "ωB97M-V": 2.94, "PBE0-D3(BJ)": 2.94, "r²SCAN-D4": 3.07, "B2GP-PLYP-D3(BJ)": 3.0, "CCSD(T)": 2.95}, {"member": "e⁻ + Ga(GeH3)Cl2 → Ga(GeH3)Cl⁻ + Cl", "ωB97M-V": 1.89, "PBE0-D3(BJ)": 1.94, "r²SCAN-D4": 1.99, "B2GP-PLYP-D3(BJ)": 1.97, "CCSD(T)": 1.92}], "agreement": {"margin": 0.05, "all methods": {"on_each_member's_sign": {"agree": 3, "disagree": 0}, "on_each_pair's_order": {"agree": 3, "disagree": 0}}, "PBE0-D3(BJ) against ωB97M-V": {"on_each_member's_sign": {"agree": 3, "disagree": 0}, "on_each_pair's_order": {"agree": 3, "disagree": 0}, "mean_difference": 0.0367, "mean_absolute_difference_as_percent_of_the_mean_size": 1.2, "mean_absolute_difference_in_changes_between_members_as_percent_of_their_mean_size": 2.8}, "r²SCAN-D4 against ωB97M-V": {"on_each_member's_sign": {"agree": 3, "disagree": 0}, "on_each_pair's_order": {"agree": 3, "disagree": 0}, "mean_difference": 0.0933, "mean_absolute_difference_as_percent_of_the_mean_size": 3.2, "mean_absolute_difference_in_changes_between_members_as_percent_of_their_mean_size": 3.7}, "B2GP-PLYP-D3(BJ) against ωB97M-V": {"on_each_member's_sign": {"agree": 3, "disagree": 0}, "on_each_pair's_order": {"agree": 3, "disagree": 0}, "mean_difference": 0.0633, "mean_absolute_difference_as_percent_of_the_mean_size": 2.1, "mean_absolute_difference_in_changes_between_members_as_percent_of_their_mean_size": 1.4}, "CCSD(T) against ωB97M-V": {"on_each_member's_sign": {"agree": 3, "disagree": 0}, "on_each_pair's_order": {"agree": 3, "disagree": 0}, "mean_difference": -0.0267, "mean_absolute_difference_as_percent_of_the_mean_size": 1.8, "mean_absolute_difference_in_changes_between_members_as_percent_of_their_mean_size": 7.0}}}]}